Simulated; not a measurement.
{"material": "amorphous Mn₅₆Co₃₁Hf₁₃", "nominal_atomic_percent": {"Co": 31.0, "Hf": 13.0, "Mn": 56.0}, "how_its_cells_were_made": "The learned potential PET-OMat-S 1.0 cooled 4 melts of about 100 atoms (starting temperature 1600 to 1700 K) at 12 to 13 K/ps, with its pressure corrected to DFT's, to 45% of their starting temperature, and then to 300 K in a few ps. VASP, in r²SCAN at one k-point, with collinear spin from a ferromagnetic start, then relaxed each glass's atoms and volume at 0 K. So fast a quench leaves more disorder than a real glass has, and the composition may really crystallise or unmix.", "cell": "Number 2 of 2. One cell's values scatter about the glass's.", "atoms_in_the_cell": {"Co": 31, "Hf": 13, "Mn": 55}, "structure": {"method": "A learned potential's quench, relaxed in r²SCAN by VASP.", "cubic_cell_side_angstrom": 11.229, "positions_angstrom": {"Co": [[11.03, 4.16, 9.58], [2.44, 7.14, 0.03], [6.32, 0.64, 2.53], [10.25, 1.24, 2.11], [6.8, 6.37, 10.56], [5.76, 8.07, 4.2], [8.0, 1.7, 1.34], [4.95, 4.03, 4.42], [8.96, 7.9, 7.36], [1.38, 2.12, 9.78], [9.18, 3.74, 2.08], [0.68, 0.77, 0.25], [2.23, 5.58, 1.67], [7.82, 0.28, 8.85], [2.96, 5.16, 5.79], [8.51, 10.61, 2.37], [11.08, 8.35, 8.21], [6.22, 8.02, 6.52], [4.29, 1.84, 2.98], [0.98, 7.54, 1.9], [4.52, 8.69, 8.03], [11.03, 10.3, 1.64], [9.15, 9.6, 9.3], [5.02, 3.77, 7.19], [9.93, 10.63, 7.19], [7.75, 7.99, 3.2], [4.41, 10.67, 3.87], [5.82, 10.46, 8.92], [6.06, 1.55, 4.86], [3.14, 1.33, 7.61], [1.3, 2.35, 5.46]], "Hf": [[5.05, 10.95, 6.43], [10.62, 0.18, 4.68], [3.49, 8.38, 5.46], [2.34, 3.87, 3.61], [3.97, 6.19, 8.46], [8.08, 8.65, 0.51], [9.95, 5.37, 7.51], [1.76, 0.9, 2.74], [4.73, 8.57, 10.81], [3.46, 0.19, 9.8], [11.08, 8.46, 11.0], [1.7, 3.73, 7.69], [10.05, 1.68, 8.8]], "Mn": [[7.19, 5.96, 7.89], [0.74, 3.37, 1.42], [10.18, 2.71, 6.23], [2.4, 11.22, 5.23], [9.4, 11.2, 11.2], [6.03, 9.53, 2.17], [10.95, 5.64, 0.35], [7.58, 9.85, 7.15], [1.32, 9.43, 3.49], [5.69, 1.66, 8.32], [4.45, 5.72, 11.16], [9.13, 9.15, 5.19], [3.76, 2.28, 5.49], [8.07, 1.04, 6.44], [0.55, 9.25, 6.06], [1.53, 6.85, 6.9], [6.9, 8.28, 9.09], [9.17, 4.55, 4.54], [10.1, 8.4, 2.81], [6.53, 3.02, 2.88], [3.78, 3.01, 9.44], [7.95, 3.27, 7.95], [0.76, 6.33, 9.29], [6.01, 7.0, 1.6], [2.86, 2.1, 0.63], [5.42, 2.05, 0.52], [2.09, 4.53, 10.62], [3.56, 8.44, 2.38], [8.03, 6.7, 5.44], [10.06, 2.6, 0.05], [4.21, 11.02, 1.35], [8.69, 4.57, 10.12], [5.24, 5.93, 5.92], [2.07, 9.87, 0.58], [8.45, 1.7, 3.88], [8.67, 6.18, 1.67], [6.75, 5.5, 3.54], [0.8, 0.82, 7.19], [2.23, 8.43, 9.28], [10.99, 5.47, 2.95], [6.91, 4.37, 0.78], [0.51, 10.62, 9.4], [4.13, 6.13, 3.49], [10.94, 2.83, 3.7], [7.04, 3.7, 5.6], [4.35, 4.05, 1.85], [10.57, 7.05, 5.14], [2.61, 10.1, 7.5], [7.59, 2.11, 10.28], [9.19, 7.03, 9.66], [0.47, 4.75, 5.45], [6.63, 10.94, 11.19], [5.97, 4.26, 9.48], [1.7, 6.76, 4.15], [6.99, 10.43, 4.44]]}}, "density": {"method": "The volume that VASP's r²SCAN gave after the learned potential's quench.", "known_error": "Against 31 measured amorphous metals it was 3% high on average, and its root-mean-square error in a change was 9%.", "g_per_cm3": 8.41}}